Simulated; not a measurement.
{"formula": "Cs2Ba3(P2O7)2", "space_group": "P2_12_12_1", "property": "relaxed structure and ground state", "method": {"name": "RPBE", "program": "dft", "in_general": "The crystal is relaxed with density functional theory in a plane-wave PAW code, using RPBE, a GGA functional, with spin. DFT starts from a learned potential's guess (PET-MAD or PET-OMat) where that lies near the starting structure, and from the starting structure too where the guess goes far. A few collinear magnetic orders are tried wherever a moment survives, and the relaxation keeps the starting symmetry unless such an order lowers it. All this is at 0 K, for perfectly ordered crystals, without zero-point energy, spin–orbit coupling, a Hubbard U or long-range dispersion forces."}, "values": {"volume_Å3_per_atom": 19.59, "density_g_per_cm3": 3.78, "formation_energy_eV_per_atom": -2.483, "band_gap_eV": 4.72, "least_direct_gap_eV": 4.72, "magnetic_order": "none"}, "structure": {"cell": {"a": 9.18, "b": 10.152, "c": 19.339}, "sites": [["Cs", "4a", 0.0839, 0.1907, 0.1257], ["Cs", "4a", 0.2337, 0.6646, 0.8241], ["Ba", "4a", 0.0657, 0.0426, 0.5017], ["Ba", "4a", 0.0841, 0.1615, 0.8845], ["Ba", "4a", 0.2532, 0.6762, 0.1616], ["P", "4a", 0.0158, 0.8704, 0.0108], ["P", "4a", 0.1038, 0.9618, 0.7178], ["P", "4a", 0.1196, 0.9523, 0.2951], ["P", "4a", 0.2194, 0.5787, 0.4974], ["O", "4a", 0.0008, 0.4915, 0.7211], ["O", "4a", 0.038, 0.2969, 0.5544], ["O", "4a", 0.0354, 0.4902, 0.2263], ["O", "4a", 0.0452, 0.7722, 0.0701], ["O", "4a", 0.0811, 0.8237, 0.6871], ["O", "4a", 0.1105, 0.0721, 0.663], ["O", "4a", 0.1188, 0.6972, 0.5099], ["O", "4a", 0.1224, 0.46, 0.4593], ["O", "4a", 0.1537, 0.9791, 0.3725], ["O", "4a", 0.1397, 0.9691, -0.0031], ["O", "4a", 0.1609, 0.3962, 0.9428], ["O", "4a", 0.1689, 0.8108, 0.2764], ["O", "4a", 0.2152, 0.4792, 0.0643], ["O", "4a", 0.2277, 0.0542, 0.251]], "relaxed_in": "RPBE", "starting_structure": "a measured one from the Crystallography Open Database", "before_relaxation": {"space_group": "P2_12_12_1", "cell": {"a": 9.017, "b": 9.606, "c": 18.689}, "sites": [["Cs", "4a", 0.0827, 0.1917, 0.1283], ["Cs", "4a", 0.2325, 0.6683, 0.8304], ["Ba", "4a", 0.0671, 0.0263, 0.5092], ["Ba", "4a", 0.0837, 0.147, 0.8845], ["Ba", "4a", 0.2485, 0.6662, 0.163], ["P", "4a", 0.0193, 0.8733, 0.0101], ["P", "4a", 0.1033, 0.9589, 0.7141], ["P", "4a", 0.1192, 0.9559, 0.2944], ["P", "4a", 0.2122, 0.5924, 0.4945], ["O", "4a", 0.0076, 0.4829, 0.7265], ["O", "4a", 0.0327, 0.3072, 0.5587], ["O", "4a", 0.0329, 0.4915, 0.2318], ["O", "4a", 0.0467, 0.7639, 0.0676], ["O", "4a", 0.0872, 0.817, 0.68], ["O", "4a", 0.1141, 0.0754, 0.6603], ["O", "4a", 0.1149, 0.7193, 0.5041], ["O", "4a", 0.1158, 0.4661, 0.4591], ["O", "4a", 0.1437, 0.9924, 0.3729], ["O", "4a", 0.1456, 0.9754, 0.0007], ["O", "4a", 0.1679, 0.3882, 0.9384], ["O", "4a", 0.1747, 0.8087, 0.2803], ["O", "4a", 0.225, 0.4612, 0.0643], ["O", "4a", 0.2344, 0.0559, 0.2519]]}}, "measured": ["The calculation began from the structure of COD 7037898 (Li et al., Dalton Transactions, 2016, doi:10.1039/c5dt05026j)."], "notes_on_the_results": {"notes": ["Relaxed Cs₂Ba₃(P₂O₇)₂: space group P2_12_12_1, 92 atoms in the primitive cell, 19.59 Å³ per atom, 3.78 g/cm³", "Neighbours: Cs1 has 11 O at 3.09 to 3.71 Å [1 more O at 3.94 Å]. Cs2 has 10 O at 3.19 to 3.88 Å [1 more O at 4.05 Å]. Ba1 has 8 O (7 at 2.70 to 3.16 and 1 at 3.54 Å) [3 more O at 4.14 to 4.25 Å]. Ba2 has 7 O at 2.63 to 3.10 Å. Ba3 has 7 O at 2.72 to 3.05 Å [distorted BaO₇ pentagonal bipyramid]. P1, P2, P3 and P4 have 4 O at 1.53 to 1.68 Å. O1, O2, O4, O6, O10 and O13 have 1 P at 1.54 to 1.55 Å, 2 Ba at 2.71 to 3.16 Å and 1 Cs at 3.31 to 3.68 Å. O3 has 1 P at 1.53 Å, 1 Ba at 3.02 Å and 3 Cs (1 at 3.25, 1 at 3.64 and 1 at 3.68 Å). O5 has 1 P at 1.54 Å, 1 Ba at 2.63 Å and 2 Cs at 3.30 and 3.40 Å. O7 has 1 P at 1.54 Å, 2 Ba at 2.79 and 3.54 Å and 2 Cs at 3.22 and 3.71 Å. O8 and O14 have 2 P at 1.67 to 1.68 Å (130 to 133° apart) and 2 Cs at 3.09 to 3.43 Å. O9 has 1 P at 1.55 Å, 2 Ba at 2.70 and 2.81 Å and 2 Cs at 3.65 and 3.88 Å. O11 has 1 P at 1.55 Å, 2 Ba at 2.73 and 2.77 Å and 1 Cs at 3.63 Å. O12 has 1 P at 1.55 Å, 2 Ba at 2.72 and 3.10 Å and 1 Cs at 3.23 Å. The shortest Ba–P distance is 3.41 Å and Cs–P 3.59 Å.", "Formation energy: −2.483 eV per atom, from bcc Cs (space group Im-3m), bcc Ba (space group Im-3m), black P (space group Cmce; measured enthalpies usually start from red P or else from white P, which lies higher) and O₂ molecules.", "Magnetism: no moments survive from a start with parallel spins.", "Band gap (RPBE): 4.72 eV, direct, at Γ."]}, "run_times": {"this_calculation": ["The learned potential PET-MAD, first guess at the structure, which DFT may not use (92 atoms): 31 s on 4 vCPUs (AMD EPYC).", "RPBE single point, 2 runs (92 atoms): 3.3 min (8 k-points, spin-polarised) and 3.4 min (24 k-points) on 16 vCPUs (Intel Xeon).", "RPBE relaxation (92 atoms, 8 k-points, 8 steps): 59 s on 16 vCPUs (Intel Xeon).", "RPBE single point with band energies, 2 runs (92 atoms, 8 k-points): 31 s (bands at 4 k-points) and 3.2 min (bands at 33 k-points) on 16 vCPUs (Intel Xeon).", "Together these used 3.1 vCPU-hours."]}}